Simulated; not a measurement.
{"formula": "YAl7N8", "space_group": "Cm", "property": "shifts of the vibrations at Γ with pressure", "method": {"name": "harmonic modes at Γ, from force constants by perturbation theory in r²SCAN, in cells with 2% less and more volume, with the shape and atoms relaxed", "program": "The DFT code, with our own scripts for the modes and their slopes", "known_error": "In our tests on 14 insulators without moments, half of 62 measured slopes, all under 10 cm⁻¹ per GPa, were met within 0.4, and nine in ten within 1.1."}, "notes": ["A Grüneisen parameter is −d ln ν/d ln V, and a slope is that times the frequency over the bulk modulus, both at zero pressure and 0 K.", "In our tests, two codes' Grüneisen parameters differed by up to 0.15 for lines above 170 cm⁻¹, and mostly by up to 0.4 for those from 90 to 150, and none under 90 was compared. For a line near 90 cm⁻¹ that pressure softens fast, they were −5.9 and −4.4.", "Polar modes are taken at their transverse frequencies.", "The cell's angles change too, so the axes' changes needn't add up to the volume's.", "The remaining notes are on the crystal's structure and ground state.", "The gap in r²SCAN is typically 20 to 30% too narrow, by our tests."], "values": {"highest_mode_slope_cm-1_per_GPa": 4.5, "highest_mode_gruneisen_parameter": 1.1, "least_gruneisen_parameter_of_modes_from_50_cm-1": -0.8, "modes": [{"frequency_cm-1": 148, "symmetry": "A′", "allowed_in": "Raman and infrared", "gruneisen_parameter": -0.8, "slope_cm-1_per_GPa": -0.7, "kinetic_energy_and_motion": "Y 55%, Al 27%, N 19%"}, {"frequency_cm-1": 154, "symmetry": "A″", "allowed_in": "Raman and infrared", "gruneisen_parameter": -0.7, "slope_cm-1_per_GPa": -0.6, "kinetic_energy_and_motion": "Y 55%, Al 26%, N 19%"}, {"frequency_cm-1": 165, "symmetry": "A′", "allowed_in": "Raman and infrared", "gruneisen_parameter": -0.3, "slope_cm-1_per_GPa": -0.3, "kinetic_energy_and_motion": "Y 52%, Al 29%, N 19%"}, {"frequency_cm-1": 227, "symmetry": "A″", "allowed_in": "Raman and infrared", "gruneisen_parameter": -0.29, "slope_cm-1_per_GPa": -0.4, "kinetic_energy_and_motion": "Al 70%, N 29%"}, {"frequency_cm-1": 265, "symmetry": "A′", "allowed_in": "Raman and infrared", "gruneisen_parameter": 0.28, "slope_cm-1_per_GPa": 0.4, "kinetic_energy_and_motion": "Al 73%, N 24%"}, {"frequency_cm-1": 272, "symmetry": "A′", "allowed_in": "Raman and infrared", "gruneisen_parameter": 0.27, "slope_cm-1_per_GPa": 0.4, "kinetic_energy_and_motion": "Al 77%, N 21%"}, {"frequency_cm-1": 275, "symmetry": "A″", "allowed_in": "Raman and infrared", "gruneisen_parameter": -0.07, "slope_cm-1_per_GPa": -0.1, "kinetic_energy_and_motion": "Al 71%, N 28%"}, {"frequency_cm-1": 278, "symmetry": "A″", "allowed_in": "Raman and infrared", "gruneisen_parameter": 0.05, "slope_cm-1_per_GPa": 0.1, "kinetic_energy_and_motion": "Al 78%, N 22%"}, {"frequency_cm-1": 289, "symmetry": "A′", "allowed_in": "Raman and infrared", "gruneisen_parameter": 0.33, "slope_cm-1_per_GPa": 0.5, "kinetic_energy_and_motion": "Al 76%, N 19%"}, {"frequency_cm-1": 297, "symmetry": "A″", "allowed_in": "Raman and infrared", "gruneisen_parameter": 0.25, "slope_cm-1_per_GPa": 0.4, "kinetic_energy_and_motion": "Al 77%, N 23%"}, {"frequency_cm-1": 300, "symmetry": "A′", "allowed_in": "Raman and infrared", "gruneisen_parameter": 0.27, "slope_cm-1_per_GPa": 0.4, "kinetic_energy_and_motion": "Al 78%, N 19%"}, {"frequency_cm-1": 304, "symmetry": "A″", "allowed_in": "Raman and infrared", "gruneisen_parameter": 0.08, "slope_cm-1_per_GPa": 0.1, "kinetic_energy_and_motion": "Al 74%, N 24%"}, {"frequency_cm-1": 342, "symmetry": "A″", "allowed_in": "Raman and infrared", "gruneisen_parameter": 0.25, "slope_cm-1_per_GPa": 0.5, "kinetic_energy_and_motion": "Al 79%, N 20%"}, {"frequency_cm-1": 378, "symmetry": "A′", "allowed_in": "Raman and infrared", "gruneisen_parameter": 0.76, "slope_cm-1_per_GPa": 1.5, "kinetic_energy_and_motion": "Al 80%, N 16%"}, {"frequency_cm-1": 471, "symmetry": "A′", "allowed_in": "Raman and infrared", "gruneisen_parameter": 0.84, "slope_cm-1_per_GPa": 2.1, "kinetic_energy_and_motion": "Al 76%, N 19%"}, {"frequency_cm-1": 477, "symmetry": "A′", "allowed_in": "Raman and infrared", "gruneisen_parameter": 1.25, "slope_cm-1_per_GPa": 3.2, "kinetic_energy_and_motion": "Al 74%, N 23%"}, {"frequency_cm-1": 495, "symmetry": "A′", "allowed_in": "Raman and infrared", "gruneisen_parameter": 1.59, "slope_cm-1_per_GPa": 4.2, "kinetic_energy_and_motion": "Al 63%, N 37%; stretches Al–N"}, {"frequency_cm-1": 511, "symmetry": "A′", "allowed_in": "Raman and infrared", "gruneisen_parameter": 1.2, "slope_cm-1_per_GPa": 3.3, "kinetic_energy_and_motion": "Al 78%, N 18%"}, {"frequency_cm-1": 513, "symmetry": "A″", "allowed_in": "Raman and infrared", "gruneisen_parameter": 1.41, "slope_cm-1_per_GPa": 3.9, "kinetic_energy_and_motion": "Al 72%, N 21%"}, {"frequency_cm-1": 518, "symmetry": "A′", "allowed_in": "Raman and infrared", "gruneisen_parameter": 1.35, "slope_cm-1_per_GPa": 3.7, "kinetic_energy_and_motion": "Al 80%, N 17%"}, {"frequency_cm-1": 527, "symmetry": "A″", "allowed_in": "Raman and infrared", "gruneisen_parameter": 1.38, "slope_cm-1_per_GPa": 3.9, "kinetic_energy_and_motion": "Al 77%, N 20%"}, {"frequency_cm-1": 555, "symmetry": "A″", "allowed_in": "Raman and infrared", "gruneisen_parameter": 1.83, "slope_cm-1_per_GPa": 5.4, "kinetic_energy_and_motion": "N 76%, Al 24%; stretches Al–N"}, {"frequency_cm-1": 559, "symmetry": "A′", "allowed_in": "Raman and infrared", "gruneisen_parameter": 1.11, "slope_cm-1_per_GPa": 3.3, "kinetic_energy_and_motion": "Al 59%, N 39%"}, {"frequency_cm-1": 572, "symmetry": "A′", "allowed_in": "Raman and infrared", "gruneisen_parameter": 1.78, "slope_cm-1_per_GPa": 5.4, "kinetic_energy_and_motion": "N 72%, Al 28%; stretches Al–N"}, {"frequency_cm-1": 578, "symmetry": "A′", "allowed_in": "Raman and infrared", "gruneisen_parameter": 1.7, "slope_cm-1_per_GPa": 5.2, "kinetic_energy_and_motion": "N 74%, Al 26%; stretches Al–N"}, {"frequency_cm-1": 583, "symmetry": "A″", "allowed_in": "Raman and infrared", "gruneisen_parameter": 1.67, "slope_cm-1_per_GPa": 5.2, "kinetic_energy_and_motion": "N 73%, Al 26%; stretches Al–N"}, {"frequency_cm-1": 592, "symmetry": "A′", "allowed_in": "Raman and infrared", "gruneisen_parameter": 1.39, "slope_cm-1_per_GPa": 4.4, "kinetic_energy_and_motion": "N 74%, Al 20%; stretches Al–N"}, {"frequency_cm-1": 593, "symmetry": "A″", "allowed_in": "Raman and infrared", "gruneisen_parameter": 1.62, "slope_cm-1_per_GPa": 5.1, "kinetic_energy_and_motion": "N 67%, Al 32%; stretches Al–N"}, {"frequency_cm-1": 607, "symmetry": "A′", "allowed_in": "Raman and infrared", "gruneisen_parameter": 1.49, "slope_cm-1_per_GPa": 4.8, "kinetic_energy_and_motion": "N 66%, Al 34%; stretches Al–N"}, {"frequency_cm-1": 609, "symmetry": "A″", "allowed_in": "Raman and infrared", "gruneisen_parameter": 1.54, "slope_cm-1_per_GPa": 5.0, "kinetic_energy_and_motion": "N 80%, Al 18%; stretches Al–N"}, {"frequency_cm-1": 615, "symmetry": "A′", "allowed_in": "Raman and infrared", "gruneisen_parameter": 1.07, "slope_cm-1_per_GPa": 3.5, "kinetic_energy_and_motion": "N 71%, Al 26%"}, {"frequency_cm-1": 630, "symmetry": "A′", "allowed_in": "Raman and infrared", "gruneisen_parameter": 1.32, "slope_cm-1_per_GPa": 4.4, "kinetic_energy_and_motion": "N 76%, Al 24%; stretches Al–N"}, {"frequency_cm-1": 639, "symmetry": "A″", "allowed_in": "Raman and infrared", "gruneisen_parameter": 1.52, "slope_cm-1_per_GPa": 5.2, "kinetic_energy_and_motion": "N 73%, Al 26%; stretches Al–N"}, {"frequency_cm-1": 644, "symmetry": "A′", "allowed_in": "Raman and infrared", "gruneisen_parameter": 1.14, "slope_cm-1_per_GPa": 3.9, "kinetic_energy_and_motion": "N 75%, Al 22%"}, {"frequency_cm-1": 649, "symmetry": "A″", "allowed_in": "Raman and infrared", "gruneisen_parameter": 1.09, "slope_cm-1_per_GPa": 3.8, "kinetic_energy_and_motion": "N 69%, Al 29%"}, {"frequency_cm-1": 655, "symmetry": "A″", "allowed_in": "Raman and infrared", "gruneisen_parameter": 1.21, "slope_cm-1_per_GPa": 4.2, "kinetic_energy_and_motion": "N 78%, Al 21%; stretches Al–N"}, {"frequency_cm-1": 666, "symmetry": "A′", "allowed_in": "Raman and infrared", "gruneisen_parameter": 1.28, "slope_cm-1_per_GPa": 4.5, "kinetic_energy_and_motion": "N 87%; stretches Al–N"}, {"frequency_cm-1": 679, "symmetry": "A″", "allowed_in": "Raman and infrared", "gruneisen_parameter": 1.42, "slope_cm-1_per_GPa": 5.1, "kinetic_energy_and_motion": "N 76%, Al 24%; stretches Al–N"}, {"frequency_cm-1": 689, "symmetry": "A′", "allowed_in": "Raman and infrared", "gruneisen_parameter": 1.22, "slope_cm-1_per_GPa": 4.5, "kinetic_energy_and_motion": "N 93%; stretches Al–N"}, {"frequency_cm-1": 696, "symmetry": "A′", "allowed_in": "Raman and infrared", "gruneisen_parameter": 1.17, "slope_cm-1_per_GPa": 4.3, "kinetic_energy_and_motion": "N 88%; stretches Al–N"}, {"frequency_cm-1": 708, "symmetry": "A″", "allowed_in": "Raman and infrared", "gruneisen_parameter": 1.24, "slope_cm-1_per_GPa": 4.7, "kinetic_energy_and_motion": "N 83%, Al 17%; stretches Al–N"}, {"frequency_cm-1": 718, "symmetry": "A′", "allowed_in": "Raman and infrared", "gruneisen_parameter": 1.26, "slope_cm-1_per_GPa": 4.8, "kinetic_energy_and_motion": "N 95%; stretches Al–N"}, {"frequency_cm-1": 747, "symmetry": "A″", "allowed_in": "Raman and infrared", "gruneisen_parameter": 1.25, "slope_cm-1_per_GPa": 5.0, "kinetic_energy_and_motion": "N 90%; stretches Al–N"}, {"frequency_cm-1": 749, "symmetry": "A′", "allowed_in": "Raman and infrared", "gruneisen_parameter": 1.0, "slope_cm-1_per_GPa": 4.0, "kinetic_energy_and_motion": "N 94%"}, {"frequency_cm-1": 777, "symmetry": "A′", "allowed_in": "Raman and infrared", "gruneisen_parameter": 1.1, "slope_cm-1_per_GPa": 4.5, "kinetic_energy_and_motion": "N 90%"}], "bulk_modulus_GPa": 188, "percent_change_of_axes_for_1_percent_of_volume": {"a": 0.36, "b": 0.34, "c": 0.35}}, "structure": {"cell": {"a": 10.182, "b": 6.377, "c": 7.505, "beta": 132.21}, "sites": [["Y", "2a", 0, 0, 0], ["Al", "2a", 0.0957, 0, 0.6747], ["Al", "2a", 0.5066, 0, 0.017], ["Al", "2a", 0.5782, 0, 0.6701], ["Al", "4b", 0.2526, 0.2555, 0.5069], ["Al", "4b", 0.3453, 0.2474, 0.1841], ["N", "2a", 0.219, 0, 0.0078], ["N", "2a", 0.285, 0, 0.6752], ["N", "2a", 0.7011, 0, 0.0124], ["N", "2a", 0.7467, 0, 0.6391], ["N", "4b", 0.0348, 0.2706, 0.1953], ["N", "4b", 0.4445, 0.2547, 0.5126]], "relaxed_in": "r²SCAN", "starting_structure": "an ordered model of a disordered alloy, made by putting other elements into a structure from the Materials Project or the Crystallography Open Database and relaxing it with the learned potential PET-OMat"}, "ground_state": {"method": "r²SCAN", "program": "dft", "energy_above_hull_meV_per_atom": 152, "magnetic_order": "none"}, "notes_on_the_results": {"notes": ["A separate calculation of its harmonic spectrum, by frozen waves, found no imaginary mode at its own wavevectors."]}, "run_times": {"this_property": ["r²SCAN relaxation in a fixed cell, 9 runs (16 atoms, 6×6×6 k-mesh): from 12 s (3 steps) to 38 s (5 steps) on 16 vCPUs, summing to 2.5 min.", "r²SCAN DFPT Γ-point phonons with their ground state, 3 runs (16 atoms, 45 k-points): 17 to 23 s each on 16 vCPUs (AMD EPYC), summing to 58 s.", "Together these used 55 vCPU-minutes."]}}